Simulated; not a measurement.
{"material": "amorphous Si₆₀Mg₄₀ oxynitride with 46% N", "nominal_atomic_percent": {"Mg": 17.39, "N": 26.01, "O": 30.53, "Si": 26.08}, "how_its_cells_were_made": "The learned potential PET-MAD-S 1.6 cooled 6 melts of about 100 atoms (starting temperature 3700 to 3900 K) at 82 to 86 K/ps, with its pressure corrected to DFT's, to 45% of their starting temperature, and then to 300 K in a few ps. VASP, in r²SCAN+rVV10 without spin, then relaxed each glass's atoms and volume at 0 K. Springs kept the hot anions from pairing. So fast a quench leaves more disorder than a real glass has, and the composition may really crystallise or unmix.", "cell": "Number 4 of 6. One cell's values scatter about the glass's.", "atoms_in_the_cell": {"Mg": 18, "N": 26, "O": 31, "Si": 26}, "structure": {"method": "A learned potential's quench, last relaxed in r²SCAN+rVV10 by our DFT code.", "cubic_cell_side_angstrom": 10.445, "positions_angstrom": {"Mg": [[1.73, 3.57, 1.7], [9.15, 3.5, 6.7], [4.67, 5.19, 4.94], [0.61, 1.11, 0.03], [9.79, 8.15, 0.58], [6.23, 1.79, 0.8], [9.51, 4.84, 1.15], [4.55, 3.94, 2.33], [0.67, 8.78, 7.15], [7.72, 3.0, 9.12], [1.41, 8.31, 3.79], [1.64, 5.77, 6.22], [9.84, 6.41, 3.72], [7.65, 10.21, 8.09], [3.79, 0.67, 8.51], [5.62, 5.54, 8.18], [4.42, 8.07, 4.2], [6.8, 6.52, 2.86]], "N": [[3.19, 4.59, 3.58], [2.34, 10.11, 9.81], [2.57, 8.25, 7.85], [7.96, 8.82, 9.64], [9.26, 0.03, 4.24], [4.99, 4.14, 6.67], [7.72, 6.89, 7.39], [3.32, 4.13, 0.45], [0.9, 2.17, 8.68], [9.07, 5.14, 5.49], [7.01, 9.34, 6.01], [3.17, 7.2, 0.02], [6.49, 4.06, 4.57], [5.57, 1.45, 5.35], [2.94, 7.37, 2.88], [3.16, 0.78, 4.08], [6.52, 6.21, 9.82], [9.22, 6.44, 10.02], [1.2, 5.2, 9.47], [2.17, 1.49, 1.46], [2.04, 3.79, 6.66], [0.09, 6.73, 7.34], [4.19, 9.44, 5.89], [9.51, 10.23, 1.12], [4.43, 1.33, 10.43], [5.81, 3.55, 9.86]], "O": [[8.81, 2.82, 4.22], [1.54, 9.38, 5.43], [5.24, 2.07, 2.59], [7.85, 1.07, 9.73], [2.44, 0.99, 6.78], [6.73, 10.31, 1.23], [5.49, 9.98, 3.5], [3.48, 6.8, 5.73], [0.13, 3.23, 0.49], [1.04, 10.03, 2.9], [9.39, 9.85, 6.97], [6.06, 7.02, 4.89], [3.65, 2.69, 8.47], [3.61, 5.32, 8.45], [5.36, 7.89, 1.99], [7.36, 2.76, 7.0], [8.43, 5.31, 2.96], [0.71, 2.0, 3.58], [10.43, 2.0, 6.08], [5.89, 5.17, 1.79], [9.13, 7.83, 5.27], [5.29, 7.55, 7.38], [5.64, 0.24, 7.82], [10.14, 8.09, 2.64], [0.88, 5.36, 2.23], [0.75, 7.97, 9.62], [3.68, 9.55, 1.51], [7.91, 3.93, 0.57], [9.4, 3.96, 8.55], [1.17, 6.45, 4.47], [7.63, 8.4, 2.79]], "Si": [[5.64, 10.42, 6.24], [3.2, 0.41, 0.63], [6.14, 3.08, 5.93], [9.11, 6.53, 6.45], [4.25, 2.97, 10.0], [2.84, 5.48, 9.95], [9.89, 1.67, 4.54], [6.55, 4.82, 0.34], [6.34, 9.2, 2.34], [4.88, 1.1, 3.8], [8.71, 9.44, 5.55], [0.35, 3.62, 9.35], [8.1, 4.34, 4.29], [2.35, 8.45, 9.48], [2.15, 5.82, 3.24], [7.8, 7.12, 9.31], [3.72, 7.9, 1.5], [0.15, 6.47, 9.03], [2.78, 10.4, 5.54], [3.52, 3.94, 7.43], [9.83, 9.72, 2.71], [3.79, 7.96, 6.82], [8.07, 10.16, 0.2], [1.86, 0.99, 2.99], [1.37, 2.28, 7.08], [6.58, 7.65, 6.34]]}}, "density": {"method": "The volume that VASP's r²SCAN+rVV10 gave after the learned potential's quench.", "known_error": "It was 4% from the measured density (root mean square) in 45 oxide glasses and dense films.", "g_per_cm3": 2.96}, "thermal_conductivity": {"method": "Calculated by the harmonic theory of Allen and Feldman, in r²SCAN+rVV10 without spin, by our plane-wave PAW DFT code. That relaxed the cell's atoms again at its volume, to 0.003 eV/Å, and found its force constants by perturbation theory, at 500 eV and Γ. They were interpolated to 4×4×4 wavevectors, with the long-ranged forces of the Born charges. A mode's diffusivity sums its couplings to the others by the heat flux, and we gave that sum's delta function a Gaussian's standard deviation of 1.5 meV, which is four spacings of the lower half of the modes. The modes have Bose–Einstein statistics, and the structure is frozen at every temperature. Anharmonicity, the long free paths of sound waves, any electrons' heat and a film's interfaces are left out.", "known_error": "It usually reads low, and it failed its check on films. For about 55 bulk oxide glasses at room temperature, it gave a median 0.8 of the measured value, and 0.65 to 1.1 for eight in ten. About a quarter of those were measured as diffusivities, which we multiplied by our own heat capacities. For 19 oxide and nitride films the median was 0.8 too, but that range was 0.5 to 1.6, and it predicted the changes between one laboratory's films no better than assuming none. In–Zn and In–Ga–Zn oxides read 0.45 to 0.75, and no oxide of Hf or Zr could be checked. Other temperatures are nearly unchecked, and the cold values can be much lower still, as Si₃N₄'s was at 100 K.", "cautions": ["Some of these results are doubtful; see the notes after them."], "at_300_k_w_per_m_k": 1.19, "along_x_y_and_z_at_300_k_w_per_m_k": [1.23, 1.2, 1.16], "by_temperature_w_per_m_k": {"100 K": 0.494, "150 K": 0.76, "200 K": 0.953, "250 K": 1.09, "300 K": 1.19, "400 K": 1.33, "500 K": 1.41, "600 K": 1.46}, "notes_on_the_results": {"cautions": ["In this cell, halving or doubling the Gaussian changes the value at 100 K by 10%."]}}, "dielectric_response": {"method": "Perturbation theory in r²SCAN+rVV10 by our DFT code, on a shifted 2×2×2 mesh, with the ions' part from the harmonic modes at Γ. One soft mode can dominate that part in a cell.", "known_error": "These weren't themselves checked against measurements. In 356 oxide cells both constants were a median 2% above those of a method in VASP, whose static constant erred by about 25% against measured oxides. That one was 1.6 to 1.8 times too high for five of nine films with much La or Zr, and only 0.4 to 0.6 of the four highest measured constants, those of Nb₂O₅, SrTa₂O₆, LaLuO₃ and a bismuth borate.", "electronic_dielectric_constant": 3.26, "static_dielectric_constant": 8.42, "mean_born_charges_e": {"Mg": 2.06, "N": -2.26, "O": -1.93, "Si": 3.13}}, "run_times": ["r²SCAN+rVV10 relaxation, perturbation theory with a field and Allen–Feldman sums in our DFT code (101 atoms): 454 s on 16 vCPUs (AMD EPYC)."]}